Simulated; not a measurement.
{"formula": "NaPtF6", "space_group": "R-3", "property": "Bader charges", "method": {"name": "r²SCAN, with Bader's analysis of the density", "program": "our DFT code", "known_error": "In our tests on over 100 crystals, our DFT code's and VASP's mean charges of an element differed by 0.01 e in the median, and by about 0.3 e at most, in perchlorates, where our DFT code's match a calculation with all the electrons."}, "notes": ["A Bader charge is not an oxidation state: in a salt it's usually smaller, and in an alloy it also counts how the atoms share the space.", "Our own script averages the atoms' charges, and gives any maximum of the density on a bond between two like atoms of a non-metal or metalloid to those atoms.", "Electrons between the atoms, as in an electride, count as an atom's unless the density has a maximum there.", "The values leave out spin–orbit coupling.", "The remaining notes are on the crystal's structure and ground state.", "The ground state's two gaps alone don't show whether spin–orbit coupling has inverted the bands.", "Without a U, r²SCAN can turn an insulating oxide or halide with moments into a metal.", "The magnetic orders were compared without spin–orbit coupling, which is strong on Pt, and can change which is lowest.", "r²SCAN can give a metal moments that are too large, or that the real one lacks, and can choose the wrong order."], "caution": "The crystal's structure or ground state is in some doubt; see the notes after the results.", "values": {"mean_charges_e": {"Na": 0.92, "Pt": 2.33, "F": -0.54}, "mean_basin_volumes_Å3": {"Na": 8.3, "Pt": 11.2, "F": 15.7}}, "structure": {"cell": {"a": 5.179, "c": 14.702}, "sites": [["Na", "3a", 0, 0, 0], ["Pt", "3b", 0, 0, 0.5], ["F", "18f", -0.0067, 0.293, 0.5757]], "relaxed_in": "r²SCAN", "starting_structure": "a calculated one, made by putting other elements into a structure from the Materials Project or the Crystallography Open Database and relaxing it with the learned potential PET-OMat"}, "ground_state": {"method": "r²SCAN", "program": "our DFT code", "energy_above_hull_meV_per_atom": 0, "magnetic_order": "ferromagnetic", "kind_of_order_is_decided_in_this_method": false}, "notes_on_the_results": {"notes": ["The remaining notes are on the crystal's structure and ground state.", "The magnetic order is undecided, since the lowest states are too close to rank with confidence.", "The Pt ions lie on a symmetry axis and, by a rough count from the net moment, may have their d level partly filled. Uniform strains that split it led to no clearly lower state, but no run started from a Jahn–Teller distortion that alternates from ion to ion. So r²SCAN could have missed a gap that needs such a distortion, or an order of the orbitals or charges.", "Spin–orbit coupling takes the ground state's largest spin moment from 0.39 to 0.21 μB."]}, "run_times": {"this_property": ["Our DFT code, r²SCAN single point with Bader charges (8 atoms, 800 k-points, spin-polarised): 22 s on 16 vCPUs (Intel Xeon)."]}}